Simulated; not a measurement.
{"formula": "Ca2TiIrO6", "space_group": "P2_1/c", "property": "orbital make-up of the electronic states", "method": {"name": "r²SCAN, with Löwdin's projections of the states", "program": "our DFT code", "known_error": "In our tests on 61 crystals, our DFT code and VASP agreed within 0.05 eV on a centre and 1 point on a share nine times in ten, but another choice of orbitals often changes a share by 10 to 60% of itself, and typically moves a centre by 0.1 eV, or by 0.3 for an early metal's d and 0.7 for a metal's p."}, "notes": ["Our DFT code projects the states on free atoms' orbitals, made orthogonal by Löwdin's method, and our own script averages over energy, so counts and shares are approximate.", "A shell's centre is the mean energy of the middle 80% of its filled states, over all its element's atoms, and its marks are the means around their 10% and 90% points. Its count includes its share of the bonds, so a formally empty shell has one too.", "What a shell has below the lowest energy that is counted, as in the 2s bands of N, O and F, is left out, so its count can be short.", "Energies are from the Fermi level, and states are counted down to −12 eV. A shell may have gaps between its marks, so its centre is a mean and needn't be a level. Weight in a distant band can pull a mark far out, and the centre too.", "Densities of states are of both spins, and are converged to about 5%, except beside narrow peaks and in dips. Those at the Fermi level are averaged over about 0.1 eV, so beside a steep edge they take in its tail.", "The rest of the states lies in shells that aren't named, such as most elements' outer s, or in no orbital, as between the atoms. Most metals' empty p shells aren't projected on, so their neighbours' counts and shares take in part of that weight.", "The empty d shell of Ca is projected on for the shares, and not for the counts.", "The d shell of Ca is wide enough to take in part of the neighbours' states, so its weight at the Fermi level can be too high.", "These states are calculated without spin–orbit coupling, which would split Ir 5d.", "The remaining notes are on the crystal's structure and ground state.", "Without a U, r²SCAN can turn an insulating oxide or halide with moments into a metal.", "The magnetic orders were compared without spin–orbit coupling, which is strong on Ir, and can change which is lowest.", "r²SCAN can give a metal moments that are too large, or that the real one lacks, and can choose the wrong order."], "structure": {"cell": {"a": 5.37, "b": 5.498, "c": 9.342, "beta": 124.99}, "sites": [["Ca", "4e", 0.2616, 0.0495, 0.7503], ["Ti", "2a", 0, 0, 0], ["Ir", "2d", 0.5, 0, 0.5], ["O", "4e", 0.1644, 0.0215, 0.2472], ["O", "4e", 0.2456, 0.7104, 0.0442], ["O", "4e", 0.3359, 0.2038, 0.0424]], "relaxed_in": "r²SCAN", "starting_structure": "a calculated one from the Materials Project"}, "values": {"filled_shells": {"Ti 3d": {"electrons_per_atom": 2.1, "centre_eV": -4.75, "lower_mark_eV": -6.9, "upper_mark_eV": -1.6}, "Ir 5d": {"electrons_per_atom": 6.7, "centre_eV": -3.79, "lower_mark_eV": -6.9, "upper_mark_eV": -0.3}, "O 2p": {"electrons_per_atom": 5.1, "centre_eV": -4.15, "lower_mark_eV": -6.7, "upper_mark_eV": -2.0}}, "states_at_the_fermi_level_per_eV_per_atom": 0.39, "mean_states_per_eV_per_atom_in_ranges_from_the_fermi_level": {"−1.5 to 0 eV": 0.33, "−0.3 to 0 eV": 0.37, "0 to 0.3 eV": 0.32, "0 to 1.5 eV": 0.067}, "shares_at_the_fermi_level_percent": {"Ir 5d": 55, "O 2p": 39, "Ca 3d": 2, "Ti 3d": 2, "the rest": 2}, "states_at_the_fermi_level_per_eV_per_atom_of_its_element": {"Ca 3d": 0.04, "Ti 3d": 0.074, "Ir 5d": 2.15, "O 2p": 0.25}}, "ground_state": {"method": "r²SCAN", "program": "our DFT code", "energy_above_hull_meV_per_atom": 23, "magnetic_order": "ferromagnetic"}, "notes_on_the_results": {"notes": ["Within 1.5 eV of the Fermi level the density of states, per eV and atom and averaged over about 0.1 eV, is highest (0.59) at −0.45 eV. It stays above half of that from −0.93 to +0.18 eV. Unaveraged, it is under 0.002, as in a gap or a very light band, from about +0.32 to +1.52 eV.", "The remaining notes are on the crystal's structure and ground state.", "Spin–orbit coupling takes the ground state's largest spin moment from 0.44 to 0.19 μB."]}, "run_times": {"this_property": ["Our DFT code, r²SCAN single point with density of states, 2 runs (20 atoms, 245 k-points, 1,296-point k-mesh for the density of states, spin-polarised): 2.0 to 2.4 min each on 16 vCPUs (AMD EPYC).", "Of these, the runs added for the analysis of the shells (methods run: r²SCAN) used 39 vCPU-minutes.", "Of these, the runs added for the analysis of the Fermi level (methods run: r²SCAN) used 33 vCPU-minutes.", "A calculation may also rest on runs that weren't added for it."]}}